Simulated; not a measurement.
{"formula": "SrMgAu", "space_group": "P-62m", "property": "Mössbauer parameters", "of": {"nucleus": "197Au"}, "method": {"name": "r²SCAN", "program": "dft", "known_error": "Those of linear gold(I) were 11 to 38% too small, and those of square-planar gold(III) up to 1.9 mm/s off, most of all where the measured one is near zero."}, "notes": ["Spin–orbit coupling is left out, which can move the gradients at and beside Au. In our tests it moved some heavy elements' by next to nothing, and Bi's in Bi₂Se₃ by over half.", "The line was fitted to shifts from −1.47 to +2.45 mm/s, so one outside that range may be further off."], "caution": "Some of these results are doubtful; see the notes after them.", "values": {"sites": {"Au1": {"isomer_shift_mm_per_s": null, "quadrupole_splitting_mm_per_s": -0.65, "Vzz_1e21_V_per_m2": -6.17, "asymmetry": 0, "Vzz_axis": "along c"}, "Au2": {"isomer_shift_mm_per_s": null, "quadrupole_splitting_mm_per_s": 2.44, "Vzz_1e21_V_per_m2": 23.0, "asymmetry": 0, "Vzz_axis": "along c"}}}, "structure": {"cell": {"a": 7.876, "c": 4.431}, "sites": [["Sr", "3f", 0.4129, 0, 0], ["Mg", "3g", 0.7662, 0, 0.5], ["Au", "1a", 0, 0, 0], ["Au", "2d", "1/3", "2/3", 0.5]], "relaxed_in": "r²SCAN", "starting_structure": "a calculated one from the Alexandria database"}, "ground_state": {"method": "r²SCAN", "program": "dft", "energy_above_hull_meV_per_atom": 17, "magnetic_order": "none"}, "notes_on_the_results": {"notes": ["The parameters are for atoms at rest. Velocities are for the γ ray of 77.3 keV. The splitting has the sign of eQVzz, for the ground level's tabulated quadrupole moment Q of +547 mb (Stone, IAEA, INDC(NDS)-0833, 2021). A site's number counts its element's sites in the structure's order.", "At Au1 the isomer shift comes out as +5.85 mm/s.", "At Au1, a coarser mesh of k-points changes the quadrupole splitting by 0.04 mm/s.", "At Au2 the isomer shift comes out as +6.74 mm/s.", "By Löwdin's projections in the DFT code, Au1's d orbitals hold 9.76 electrons, and dxy + dx²−y² − (dxz + dyz)/2 − dz² is −0.01, with z along the axis of Vzz; Au2's d orbitals hold 9.73 electrons, and dxy + dx²−y² − (dxz + dyz)/2 − dz² is +0.01, with z along the axis of Vzz. These counts move charge from anions to cations, so they compare only between sites with like neighbours, and to about 0.03 electron. A positive imbalance makes Vzz more positive, but uneven p orbitals, which aren't counted, often outweigh it.", "The isomer shift is against a source in Pt, from the density at the nucleus by a straight line that is fitted to the measured shifts of 12 sites. It misses those by nearly a fifth of their range, so the shift isn't given as a value.", "The remaining notes are on the crystal's structure and ground state.", "The crystal lies 17 meV per atom above another structure of this formula, one from OQMD in space group Pnma."]}, "run_times": {"this_property": ["r²SCAN single point with electric field gradients (9 atoms, 2,299 k-points): 2.5 min on 4 vCPUs (Intel Xeon).", "r²SCAN single point with electric field gradients on a coarser k-mesh as a check (9 atoms, 896 k-points): 82 s on 4 vCPUs (Intel Xeon).", "r²SCAN single point (9 atoms, 539 k-points): 76 s on 4 vCPUs (Intel Xeon).", "Together these used 21 vCPU-minutes."]}}